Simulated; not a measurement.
{"formula": "BaZnF4", "space_group": "Cmc2_1", "property": "relaxed structure and ground state", "method": {"name": "r²SCAN+D4", "program": "dft", "in_general": "The crystal is relaxed with density functional theory in a plane-wave PAW code, using r²SCAN+D4, with spin. That is r²SCAN, a meta-GGA functional, with the D4 correction for dispersion forces. DFT starts from a learned potential's guess (PET-MAD or PET-OMat) where that lies near the starting structure, and from the starting structure too where the guess goes far. A few collinear magnetic orders are tried wherever a moment survives, and the relaxation keeps the starting symmetry unless such an order lowers it. All this is at 0 K, for perfectly ordered crystals, without zero-point energy, spin–orbit coupling or a Hubbard U. D4 adds an attraction between pairs of atoms, whose strength goes by their elements, their numbers of neighbours and their estimated charges, and a term for triples. For many elements the pairs' strength can change abruptly with the number of neighbours, which put steps of up to 40 meV per atom in the energies of their measured crystals as we scaled the cells. Such steps turned up with Be, Na, Mg, K, Ca, Cr, Mn, Fe, Co, Ni, Rb, Sr, Tc, Ru, Pd, In, Sn, Cs, Ba, Eu, Re, Os, Tl and Pb, though seldom with some of them. Smaller ones, of up to about 7 meV per atom, also turned up with some of the other elements, most often Mo and W."}, "notes": ["The dispersion term of r²SCAN+D4 can change abruptly with an atom's number of neighbours. As we scaled measured crystals' cells, this put steps of up to 10 meV per atom in the energies of some with Ba. We didn't check this crystal or its elements' references for such a step. One could make its cell and energy wrong."], "structure": {"cell": {"a": 4.21, "b": 14.434, "c": 5.8}, "sites": [["Ba", "4a", 0, 0.1458, 0], ["Zn", "4a", 0, 0.4116, 0.0364], ["F", "4a", 0, 0.0778, 0.5457], ["F", "4a", 0, 0.3009, 0.2403], ["F", "4a", 0, 0.3301, 0.7661], ["F", "4a", 0, 0.4721, 0.3594]], "relaxed_in": "r²SCAN+D4", "starting_structure": "a measured one from the Crystallography Open Database", "before_relaxation": {"space_group": "Cmc2_1", "cell": {"a": 4.204, "b": 14.573, "c": 5.848}, "sites": [["Ba", "4a", 0, 0.1474, 0], ["Zn", "4a", 0, 0.413, 0.037], ["F", "4a", 0, 0.0807, 0.5455], ["F", "4a", 0, 0.3022, 0.2374], ["F", "4a", 0, 0.3336, 0.7662], ["F", "4a", 0, 0.4712, 0.3626]]}}, "values": {"volume_Å3_per_atom": 14.68, "density_g_per_cm3": 5.25, "formation_energy_eV_per_atom": -3.431, "band_gap_eV": 5.45, "least_direct_gap_eV": 5.45, "magnetic_order": "none"}, "measured": ["Measured at 290 K: a = 4.204 Å, b = 14.573 Å and c = 5.848 Å (Posse et al., Acta Crystallographica B, 2009; COD 2104455). The relaxed volume is 1.6% smaller. In the measured cell, the relaxed fractional coordinates put every atom within 0.06 Å of its measured place."], "notes_on_the_results": {"notes": ["Relaxed BaZnF₄: space group Cmc2_1, 12 atoms in the primitive cell, 14.68 Å³ per atom, 5.25 g/cm³", "Neighbours: Ba has 11 F at 2.63 to 3.31 Å [2 more F at 3.88 Å]. Zn has 6 F at 1.96 to 2.11 Å [ZnF₆ octahedron, angles 79 to 96°]. F1 has 2 Zn at 2.11 Å (171° apart) and 3 Ba (1 at 2.81, 1 at 3.24 and 1 at 3.31 Å). F2 has 1 Zn at 1.99 Å and 3 Ba (1 at 2.64 and 2 at 2.70 Å). F3 has 1 Zn at 1.96 Å and 3 Ba (2 at 2.63 and 1 at 2.99 Å). F4 has 2 Zn at 1.97 and 2.07 Å (146° apart) and 2 Ba at 2.83 Å. The shortest Ba–Zn distance is 3.51 Å and Zn–Zn 3.86 Å.", "Formation energy: −3.431 eV per atom, from bcc Ba (space group Im-3m), hcp Zn (space group P6_3/mmc) and F₂ molecules.", "Magnetism: no moments survive from a start with parallel spins.", "Band gap (r²SCAN+D4): 5.45 eV, direct, at Γ."]}, "run_times": {"this_calculation": ["r²SCAN+D4 single point, 2 runs (12 atoms): 12 s (216 k-points) and 18 s (48 k-points, spin-polarised) on 4 vCPUs (AMD EPYC).", "r²SCAN+D4 relaxation (12 atoms, 48 k-points, 7 steps): 29 s on 4 vCPUs (AMD EPYC).", "r²SCAN+D4 single point with band energies, 2 runs (12 atoms, 48 k-points): 9 s (bands at 28 k-points) and 17 s (bands at 83 k-points) on 4 vCPUs (AMD EPYC).", "Together these used 5.7 vCPU-minutes."]}}